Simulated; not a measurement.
{"formula": "K4P2S6·4H2O", "space_group": "P2_1/c", "property": "lattice thermal conductivity", "of": {"temperature_K": 300}, "method": {"name": "the phonons' Boltzmann equation with three-phonon, four-phonon and isotope scattering, and wave-like tunnelling between branches, on forces from r²SCAN", "program": "The DFT code, phono3py 4.13 and FourPhonon 1.3, with our own scripts for the force constants", "known_error": "In our tests near 300 K, some in PBEsol, crystals that were too anharmonic for this method or had imaginary modes came out at 0.3 to 4 times the measured value."}, "notes": ["The crystal is taken as perfectly ordered, and any mixing of its elements on one kind of site, as in a solid solution, would usually lower the conductivity, and greatly if their masses differ widely.", "An element's sites are numbered in the order in which the structure lists them.", "Wavevectors q are in the reciprocal axes of the conventional cell.", "The remaining notes are on the crystal's structure and ground state.", "The gap in r²SCAN is typically 20 to 30% too narrow, by our tests."], "caution": "Some of these results are doubtful; see the notes after them.", "values": {"conductivity_W_per_m_K": null}, "structure": {"cell": {"a": 7.919, "b": 11.332, "c": 11.64, "beta": 129.11}, "sites": [["K", "4e", -0.0002, 0.2255, 0.4003], ["K", "4e", 0.4806, 0.6514, 0.5303], ["H", "4e", 0.087, 0.004, 0.9153], ["H", "4e", 0.1351, 0.0128, 0.71], ["H", "4e", 0.2312, 0.0536, 0.0765], ["H", "4e", 0.3289, 0.5132, 0.2129], ["P", "4e", 0.3583, 0.5348, 0.8865], ["O", "4e", 0.2165, 0.0517, 0.9865], ["O", "4e", 0.2669, 0.5359, 0.26], ["S", "4e", 0.1603, 0.6236, 0.9109], ["S", "4e", 0.2108, 0.1105, 0.2563], ["S", "4e", 0.4869, 0.6445, 0.8225]], "relaxed_in": "r²SCAN", "starting_structure": "a calculated one from the Materials Project"}, "ground_state": {"method": "r²SCAN", "program": "dft", "energy_above_hull_meV_per_atom": 7, "magnetic_order": "none"}, "notes_on_the_results": {"notes": ["The conductivity isn't settled, since the calculation gives its phonons a mean width of 16.4% of their frequencies, counting none as over 100%, which is too wide for the method, whose limit is 8%. That width may be the method's error, since the crystal has stiff bonds, with phonons up to 3607 cm⁻¹, and where such bonds swing, as in a molecular ion, this method can overstate four-phonon scattering. Without four-phonon scattering, whose calculated rates are unsure once they are so high, the mean width would be 5.1%. The fitted force constants give no imaginary phonon.", "The solution itself came to 1.02 W/(m K), as a mean over directions. That and the figures below may be far off, and count as no values. In our tests, crystals that were too anharmonic mostly came out at 0.4 to 0.9 times their measured conductivities, but CuI at 4 times. The force constants were fitted to the forces in 70 randomly displaced supercells, with Born charges found by perturbation theory with r²SCAN.", "By direction, the solution came to 1.18 W/(m K) along a, 0.90 along b and 1.03 along c, and its principal values are 0.90, 0.98 and 1.19. The lowest lies along b.", "The heat capacity is 1.69 MJ/(m³ K). In displacements as large as classical thermal motion's, the cubic forces are 21% of the harmonic ones. The strongest bonds set that figure, which says little of a loosely held atom. Over all the modes, most of which carry little heat, the phonons' widths are on average 16.4% of their frequencies, and would be 5.1% without four-phonon scattering. Four-phonon collisions make 22% of the scattering of those that carry the heat.", "Half of the heat is carried by phonons below 32 cm⁻¹, and nine tenths below 82, in a spectrum that reaches 3607 and whose widest gap runs from 1647 to 3362. Half is carried by free paths of over 8.4 nm, in modes that hold 0.56% of the heat capacity. Half is carried by phonons that are faster than 2.1 km/s, and half by those that live longer than 3.1 ps. These medians follow whichever modes still carry the heat, so more scattering can raise them.", "By frequency, in steps of 20 cm⁻¹ from zero, the shares of the heat are 17, 49, 17, 7, 3, 2 and 1%, with 4% above 140. By branch, counted from the lowest at each wavevector, the first 6 carry 22, 24, 24, 4, 3 and 2%, and the other 138 together 20%.", "These are the 8 modes with the largest shares of the heat on this mesh of 125 wavevectors, each with its number of equivalent wavevectors, its frequency, speed and lifetime, and their joint share: branch 3 at q = (0, 0, 1/5), ×2, 28 cm⁻¹, 3.5 km/s, 9.4 ps, 5.3%; branch 3 at q = (0, 1/5, 0), ×2, 24 cm⁻¹, 4.0 km/s, 9.2 ps, 4.7%; branch 3 at q = (1/5, 0, −1/5), ×2, 33 cm⁻¹, 3.7 km/s, 5.2 ps, 3.8%; branch 3 at q = (0, 1/5, 1/5), ×4, 38 cm⁻¹, 3.5 km/s, 3.3 ps, 3.0%; branch 2 at q = (1/5, 0, −1/5), ×2, 19 cm⁻¹, 2.5 km/s, 8.4 ps, 2.7%; branch 3 at q = (1/5, 1/5, −1/5), ×4, 40 cm⁻¹, 3.3 km/s, 3.0 ps, 2.6%; branch 1 at q = (0, 1/5, 1/5), ×4, 18 cm⁻¹, 1.9 km/s, 9.9 ps, 2.6%; branch 2 at q = (1/5, 1/5, −1/5), ×4, 26 cm⁻¹, 2.5 km/s, 5.0 ps, 2.6%. The modes nearest Γ also stand for the longer waves that the mesh misses, so their shares, and those of the lowest frequencies, depend on the mesh. The four-phonon rates are sampled at random, so the lifetime and share of a mode that is scattered mostly that way can be far off.", "It would be 12% higher without four-phonon scattering, the same with one isotope of each element, and the same by relaxation times, which treat every collision as resisting the flow. Tunnelling between modes gives 66% of it, or 0.68 W/(m K), which is left out of the shares of the heat above. Our own correction for the longest sound waves, which phono3py's mesh samples poorly, gives 6% of the conductivity. In grains of 100 nm, whose walls scatter every phonon, it is 0.98 W/(m K), or 96% as much. That includes 0.68 W/(m K) of tunnelling, which was calculated again with the walls' scattering added to the modes' widths. Of the heat in those grains, tunnelling aside, half is carried below 35 cm⁻¹ and nine tenths below 89, and the lowest three branches carry 67%. With tunnelling, the conductivity within such a grain is 1.15 W/(m K) along a, 0.86 along b and 1.00 along c. Tunnelling isn't calculated again for the mean values without four-phonon scattering and with one isotope of each element, but is held at 0.68 W/(m K).", "By the fitted force constants, the lowest optical mode at Γ is 46 cm⁻¹, moving the atoms mostly along c, with 39% of its kinetic energy on S (18% on S2 and 11% on S1), 30% on K (15% on K1 and 15% on K2), 15% on O and 14% on P; and the lowest mode of the waves that double the cell, at q = (0, 1/2, 0), is 25 cm⁻¹, moving the atoms mostly along c, with 39% of its kinetic energy on S (13% on S2 and 13% on S1), 35% on K (19% on K1 and 17% on K2), 13% on O and 11% on P. Under 40 cm⁻¹ the fit can be off by tens of cm⁻¹, and can hide a weak instability. A mode can be low because its atoms are heavy, so these shares needn't show which atom is held most loosely.", "At 300 K its phonons are strongly damped. Heat then also shifts their frequencies, which is left out, and can change the value by a third or more. The widths and the four-phonon share may be too high, and the conductivity too low, since the crystal has stiff bonds, with phonons up to 3607 cm⁻¹, and where such bonds swing, as in a molecular ion, this method can overstate four-phonon scattering. Hydrogen's zero-point motion is large, and its effect on the force constants is left out. In our test, r²SCAN gave LiH 1.5 times its measured conductivity, and NaH 3 times a pressed pellet's.", "A separate calculation of its harmonic spectrum, by frozen waves, found no imaginary mode at its own wavevectors."]}, "run_times": {"this_property": ["Drawing of randomly displaced supercells: 8 s on 4 vCPUs (AMD EPYC).", "r²SCAN single point, 74 runs: from 9 s (144 atoms, 2 k-points) to 96 s (240 atoms, 4 k-points) on 16 vCPUs, summing to 36 min.", "r²SCAN DFPT permittivity and Born charges with their ground state (48 atoms, 12 k-points, further k-points of its own for the field's response): 38 s on 16 vCPUs (Intel Xeon).", "phono3py and FourPhonon, phonon Boltzmann transport with three-phonon scattering and randomly sampled four-phonon processes, after a fit of force constants to given forces (48 atoms, 125 three-phonon q-points): 23 min on 16 vCPUs (AMD EPYC).", "Together these used 16 vCPU-hours."]}}